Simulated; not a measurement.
{"formula": "YZn5", "space_group": "P6/mmm", "property": "phonon spectrum", "method": {"name": "harmonic phonons by finite displacements in r²SCAN", "program": "The DFT code for the forces and phonopy 4.13 for the interpolation, with our own scripts for the force constants and sums", "known_error": "In our tests on crystals that r²SCAN makes metals without moments, the entropy at 298 K was typically 2% from the measured one and at worst 13% too low (13 crystals), the highest optical frequency at Γ, without any longitudinal shift, typically 4% and at worst 14% (14), and the zone's boundary wasn't tested."}, "notes": ["The force constants are from frozen waves at 6 distinct wavevectors, on a superlattice that is at least 10 Å across.", "The electrons are smeared by 0.15 eV, which weakens any anomaly that comes from the Fermi surface.", "The sums over the modes are given whether or not the crystal survives to each temperature, and leave out anharmonicity, thermal expansion and the electrons' part.", "The k-points can move a metal's low modes far: in our tests a denser mesh raised one by half in one metal, and made a large imaginary one real in another.", "An instability that the Fermi surface causes between the calculated wavevectors could be missed, as could a weak one to a uniform strain.", "The Debye temperature is that of a Debye spectrum with the same mean frequency, and can lie far from the usual one, which rests on the sound waves.", "The dispersion's lines are in the reciprocal axes of the conventional cell, and run from Γ up to the wave that doubles the primitive cell. A point with * is interpolated, which is least sure for the lowest branches, and can make a real mode imaginary."], "values": {"has_imaginary_modes": false, "highest_frequency_cm-1": 270, "optical_frequencies_at_gamma_cm-1": [77, 104, 104, 109, 145, 145, 156, 156, 163, 163, 180, 190, 190, 236, 248], "frequencies_at_zone_boundary_cm-1": {"L": [46, 69, 92, 96, 97, 112, 115, 131, 134, 142, 147, 149, 150, 196, 202, 215, 223, 250], "M": [63, 69, 83, 90, 97, 107, 109, 111, 114, 134, 158, 158, 169, 182, 188, 215, 217, 233], "A": [75, 85, 85, 92, 95, 95, 101, 101, 148, 167, 167, 170, 170, 173, 188, 201, 201, 270]}, "dispersion_cm-1": {"(ζ, 0, 0)": {"ζ = 0": [0, 0, 0, 77, 104, 104, 109, 145, 145, 156, 156, 163, 163, 180, 190, 190, 236, 248], "ζ = 1/8*": [22, 25, 41, 77, 101, 104, 107, 139, 139, 148, 156, 166, 167, 187, 189, 189, 233, 247], "ζ = 1/4*": [41, 49, 78, 79, 94, 102, 105, 128, 130, 134, 157, 169, 170, 186, 187, 200, 226, 243], "ζ = 3/8*": [55, 70, 76, 91, 96, 105, 109, 116, 121, 125, 157, 166, 170, 183, 187, 211, 219, 237], "ζ = 1/2": [63, 69, 83, 90, 97, 107, 109, 111, 114, 134, 158, 158, 169, 182, 188, 215, 217, 233]}, "(ζ, ζ, 0)": {"ζ = 0": [0, 0, 0, 77, 104, 104, 109, 145, 145, 156, 156, 163, 163, 180, 190, 190, 236, 248], "ζ = 1/6*": [49, 56, 74, 92, 92, 100, 104, 124, 127, 129, 157, 169, 171, 186, 186, 203, 223, 241], "ζ = 1/4*": [68, 77, 79, 86, 95, 97, 112, 113, 115, 130, 158, 166, 170, 182, 189, 212, 216, 234], "ζ = 1/3*": [80, 80, 85, 85, 90, 98, 98, 108, 112, 141, 159, 164, 174, 174, 200, 200, 226, 226], "ζ = 1/2": [63, 69, 83, 90, 97, 107, 109, 111, 114, 134, 158, 158, 169, 182, 188, 215, 217, 233]}, "(0, 0, ζ)": {"ζ = 0": [0, 0, 0, 77, 104, 104, 109, 145, 145, 156, 156, 163, 163, 180, 190, 190, 236, 248], "ζ = 1/8*": [31, 31, 48, 77, 104, 104, 109, 129, 129, 162, 162, 171, 171, 174, 188, 188, 243, 243], "ζ = 1/4": [58, 58, 76, 88, 104, 104, 111, 111, 114, 161, 161, 163, 183, 183, 187, 187, 230, 257], "ζ = 3/8*": [75, 77, 77, 94, 99, 99, 103, 103, 145, 152, 163, 163, 176, 176, 197, 197, 209, 267], "ζ = 1/2": [75, 85, 85, 92, 95, 95, 101, 101, 148, 167, 167, 170, 170, 173, 188, 201, 201, 270]}}, "density_of_states": {"bin_width_cm-1": 20, "percent_of_modes": [0, 0, 3, 11, 15, 14, 8, 13, 11, 10, 6, 6, 3, 0]}, "mean_frequency_cm-1": 141, "mean_frequency_by_element_cm-1": {"Y": 123, "Zn": 144}, "debye_temperature_of_the_mean_frequency_K": 270, "widest_gap_cm-1": 0, "zero_point_energy_meV_per_atom": 26.1, "vibrational_free_energy_meV_per_atom": {"50 K": 26, "100 K": 21, "200 K": -1, "298 K": -34, "600 K": -180, "1000 K": -433}, "vibrational_entropy_J_per_K_mol_atoms": {"50 K": 4.2, "100 K": 13.5, "200 K": 27.8, "298 K": 37.2, "600 K": 54.2, "1000 K": 66.8}, "isochoric_heat_capacity_J_per_K_mol_atoms": {"50 K": 8.9, "100 K": 17.8, "200 K": 22.7, "298 K": 23.9, "600 K": 24.7, "1000 K": 24.8}, "isochoric_specific_heat_at_298_K_J_per_g_K": 0.345, "mean_on_site_force_constant_N_per_m": {"Y": 89, "Zn": 91}, "rms_displacement_along_one_axis_at_298_K_Å": {"Y": 0.092, "Zn": 0.097}, "rms_displacement_along_one_axis_at_0_K_Å": {"Y": 0.042, "Zn": 0.046}, "rms_displacement_by_axis_at_298_K_Å": {"Y": {"c": 0.099, "perpendicular to c": 0.088}, "Zn": {"c": 0.082, "perpendicular to c": 0.103}}}, "structure": {"cell": {"a": 5.274, "c": 4.122}, "sites": [["Y", "1a", 0, 0, 0], ["Zn", "2c", "1/3", "2/3", 0], ["Zn", "3g", 0.5, 0, 0.5]], "relaxed_in": "r²SCAN", "starting_structure": "a calculated one from the Materials Project"}, "ground_state": {"method": "r²SCAN", "program": "dft", "energy_above_hull_meV_per_atom": 0, "magnetic_order": "none"}, "notes_on_the_results": {"notes": ["The zone's boundary is listed only where a wave doubles the cell. The softest mode there has 71% of its kinetic energy on Zn and 29% on Y, and moves the atoms mostly perpendicular to c. Zn moves furthest.", "The spectrum has no gap wider than 6 cm⁻¹."]}, "run_times": {"this_property": ["r²SCAN single point (6 atoms, 1,200 k-points): 14 s on 4 vCPUs (AMD EPYC).", "r²SCAN single point, 20 runs: from 18 s (6 atoms, 1,200 k-points) to 1.9 min (24 atoms, 300 k-points) on 16 vCPUs (AMD EPYC), summing to 16 min.", "phonopy, phonon spectrum and thermal properties from given force constants (6 atoms): 1 s on 4 vCPUs (Intel Xeon).", "phonopy, phonon density of states from given force constants (6 atoms): 1 s on 4 vCPUs (Intel Xeon).", "phonopy, phonon dispersion from given force constants (6 atoms): 2 s on 4 vCPUs (Intel Xeon).", "Together these used 4.3 vCPU-hours."]}}